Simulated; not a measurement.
{"formula": "BaPtP", "space_group": "P2_13", "property": "phonon-limited electrical resistivity", "method": {"name": "Harmonic phonons and their coupling to the electrons by linear response in r²SCAN, without spin–orbit coupling, and then the Boltzmann equation, whose result our own script scales to the converged plasma energy", "program": "dft", "known_error": "In our tests it gave 0.35 to 1.6 times the measured resistivities of 37 compounds, and typically 0.85 times."}, "notes": ["The mesh of phonons stands for a supercell 11 Å wide. The electrons' smearing of 0.4 eV, with which the phonons were calculated, can hide a weak charge-density wave. For the sums over the Fermi surface, the phonons and their coupling were interpolated onto a much denser mesh.", "The wire is a square one along an edge of the cubic cell, whose walls scatter every electron diffusely. Wires in other directions may differ: in our two tests on cubic metals, they gave up to 7% more in NiAl, and about twice as much in ReO₃.", "Spin–orbit coupling is left out, which may matter with Pt.", "In our tests on 20 superconductors, λ in r²SCAN was typically 1.5 times the value inferred from experiment."], "caution": "Some of these results are doubtful; see the notes after them.", "values": {"resistivity_300K_microohm_cm": 140, "resistivity_rise_300K_percent_per_K": 0.37, "resistivity_77K_microohm_cm": 21, "resistivity_of_8nm_wire_along_best_of_three_axes_300K_microohm_cm": 200, "current_weighted_mean_free_path_300K_nm": 4.8, "drude_lifetime_300K_fs": 13, "electronic_thermal_conductivity_by_wiedemann_franz_300K_W_per_m_K": 5.4, "plasma_energy_eV": 1.7, "root_mean_square_fermi_speed_1e6_m_per_s": 0.3, "states_of_both_spins_at_fermi_level_per_eV_per_atom": 0.28, "electron_phonon_coupling_lambda": 0.32, "transport_electron_phonon_coupling": 0.33, "phonon_energy_below_which_half_of_the_transport_coupling_lies_meV": 13, "phonon_energy_below_which_half_of_the_resistivity_at_77K_lies_meV": 11}, "structure": {"cell": {"a": 6.57}, "sites": [["Ba", "4a", 0.1117, 0.1117, 0.1117], ["Pt", "4a", 0.4002, 0.4002, 0.4002], ["P", "4a", 0.8344, 0.8344, 0.8344]], "relaxed_in": "r²SCAN", "starting_structure": "a calculated one from the Materials Project"}, "ground_state": {"method": "r²SCAN", "program": "dft", "energy_above_hull_meV_per_atom": 0, "magnetic_order": "none"}, "notes_on_the_results": {"notes": ["The density of states is averaged over much less than 0.1 eV, and a mean over that range differs from it.", "In μΩ cm, the resistivity is 1207 times the transport coupling, λ_tr, over the square of the plasma energy in eV, times 0.95 for how fully 300 K excites the phonons, and times 1.01 for the rest: the current favours the states that scatter least, and the bands change within kT of the Fermi level. The rise with temperature and the value at 77 K are by Ziman's formula, which at 77 K lay 10 to 80% above the full Boltzmann equation in our tests.", "The mean free path isn't scaled to the converged plasma energy, and its convergence with the mesh for the Fermi surface wasn't checked. With an eighth of the points on the mesh for the Fermi surface, the resistivity comes out within 1%, and the wire's differs by under 1%. The full mesh's density of states is within 3% of the converged one. The phonons' own mesh wasn't refined. At q = (0.5, 0, 0) and q = (0.5, 0.5, 0.5) in the reciprocal axes of the cell that is given, where a distortion would double the primitive cell, the phonons are merely interpolated, so an instability there could be missed.", "The remaining notes are on the crystal's structure and ground state.", "Learned potentials relaxed some other structures of this formula and put them higher, and DFT didn't calculate them, so one may still be lower."]}, "run_times": {"this_property": ["r²SCAN single point, 2 runs (12 atoms): 7 s (32 k-points) and 27 s (432 k-points) on 4 vCPUs (AMD EPYC).", "r²SCAN relaxation (12 atoms, 128 k-points, 2 steps): 20 s on 4 vCPUs (AMD EPYC).", "r²SCAN DFPT electron–phonon coupling with its ground state, Boltzmann resistivity and Eliashberg equations (12 atoms, 108 k-points, 4-point q-mesh, 2,048-point fine k- and q-mesh): 47 min on 16 vCPUs (AMD EPYC).", "Together these used 12 vCPU-hours."]}}